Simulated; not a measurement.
{"formula": "C14H8N6O4Pb", "space_group": "P2_12_12", "property": "Bader charges", "method": {"name": "r²SCAN+rVV10, with Bader's analysis of the density", "program": "our DFT code", "known_error": "In our tests on over 100 crystals, our DFT code's and VASP's mean charges of an element differed by 0.01 e in the median, and by about 0.3 e at most, in perchlorates, where our DFT code's match a calculation with all the electrons."}, "notes": ["Sites are numbered by element in the order of the structure's list, and are given only where an element's atoms differ by 0.05 e or more.", "A Bader charge is not an oxidation state: in a salt it's usually smaller, and in an alloy it also counts how the atoms share the space.", "Our own script averages the atoms' charges, and gives any maximum of the density on a bond between two like atoms of a non-metal or metalloid to those atoms.", "The values leave out spin–orbit coupling.", "The remaining notes are on the crystal's structure and ground state.", "The gap in r²SCAN+rVV10 is typically 20 to 30% too narrow, by our tests."], "values": {"mean_charges_e": {"Pb": 1.46, "C": 0.56, "O": -1.26, "N": -1.01, "H": 0.22}, "charges_of_unlike_sites_e": {"C1": 1.47, "C2": 0.59, "C3": -0.02, "C4": 1.38, "C5": 0.01, "C6": 0.54, "C7": -0.03, "N1": -1.32, "N2": -0.89, "N3": -0.81, "H1": 0.11, "H2": 0.53, "H3": 0.11, "H4": 0.11}, "mean_basin_volumes_Å3": {"Pb": 22.1, "C": 8.3, "O": 16.2, "N": 13.6, "H": 4.6}}, "structure": {"cell": {"a": 11.729, "b": 15.03, "c": 3.647}, "sites": [["Pb", "2a", 0, 0, 0.1686], ["C", "4c", 0.078, 0.3842, 1.0055], ["C", "4c", 0.0795, 0.2225, 0.1431], ["C", "4c", 0.1343, 0.3047, 0.1438], ["C", "4c", 0.1943, 0.8953, 0.7457], ["C", "4c", 0.203, 0.7327, 0.5902], ["C", "4c", 0.2356, 0.1543, 0.3993], ["C", "4c", 0.2464, 0.3101, 0.2762], ["O", "4c", 0.0225, 0.6143, 0.8947], ["O", "4c", 0.0884, 0.9008, 0.643], ["N", "4c", 0.1289, 0.1488, 0.2662], ["N", "4c", 0.1443, 0.4579, 1.0032], ["N", "4c", 0.2448, 0.9657, 0.8848], ["H", "4c", -0.0058, 0.2164, 0.0307], ["H", "4c", 0.1056, 0.5171, 0.9298], ["H", "4c", 0.1166, 0.7327, 0.488], ["H", "4c", 0.2283, 0.5928, 0.4983]], "relaxed_in": "r²SCAN+rVV10", "starting_structure": "a measured one from the Crystallography Open Database"}, "ground_state": {"method": "r²SCAN+rVV10", "program": "our DFT code", "energy_above_hull_meV_per_atom": 237, "magnetic_order": "none"}, "run_times": {"this_property": ["Our DFT code, r²SCAN+rVV10 single point with Bader charges (66 atoms, 72 k-points): 44 s on 16 vCPUs (AMD EPYC)."]}}